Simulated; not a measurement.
{"formula": "Tl2InBr5", "space_group": "I4mm", "property": "refractive index and optical absorption", "method": {"name": "r²SCAN+rVV10 by independent particles, moved to HSE06's gap, without excitons, local fields, phonons or spin–orbit coupling", "program": "dft", "known_error": "In our tests on 54 crystals with direct gaps over 1.2 eV, it missed the refractive index measured below the gap by 3% on average, while Abbe numbers were about a quarter too high, and absorption near the edge was often only half the measured."}, "notes": ["If p, d or f levels of Tl form a band edge, spin–orbit coupling mixes them, which can shrink the spread between polarisations.", "The onsets share the error of HSE06's gap. In our tests on 150 semiconductors to which it gave 1 to 4 eV, HSE06 missed the measured gap by 0.3 eV on average, and was up to about 1 eV too narrow in ionic ones.", "In our tests on five halides of Tl or Pb, HSE06's gap with the coupling was 0.4 to 1.0 eV narrower than the measured one.", "The remaining notes are on the crystal's structure and ground state.", "Without spin–orbit coupling, the gap in r²SCAN+rVV10 of a halide of Tl or Pb is typically about 10% too narrow."], "caution": "Some of these results are doubtful; see the notes after them.", "structure": {"cell": {"a": 7.702, "c": 9.882}, "sites": [["Tl", "4b", 0, 0.5, 0], ["In", "2a", 0, 0, 0.2487], ["Br", "2a", 0, 0, 0.5022], ["Br", "8c", 0.2369, 0.2369, 0.198]], "relaxed_in": "r²SCAN+rVV10", "starting_structure": "a calculated one from the Alexandria database"}, "values": {"refractive_index_at_long_wavelengths": 1.97, "electronic_permittivity": 3.87, "refractive_index_at_589_nm": 2.04, "refractive_index_at_589_nm_by_polarisation": {"across c": 2.06, "along c": 1.99}, "birefringence_at_long_wavelengths": 0.061, "birefringence_at_589_nm": 0.072, "abbe_number": 19, "onset_of_direct_absorption_at_1_per_μm_eV": 3.72, "onset_above_band_gap_eV": 0.17, "onset_of_direct_absorption_at_10_per_μm_eV": 4.45, "direct_absorption_at_589_nm_per_μm": 0, "efficiency_of_an_ideal_solar_cell_0.5_μm_thick_by_direct_absorption_percent": 0.4}, "ground_state": {"method": "r²SCAN+rVV10", "program": "dft", "energy_above_hull_meV_per_atom": 76, "magnetic_order": "none"}, "notes_on_the_results": {"notes": ["Every transition is moved up by 0.69 eV, which makes the least direct gap 3.71 eV, as in HSE06. The band gap in HSE06 is 3.55 eV, and without phonons nothing is absorbed between the two.", "The transition across r²SCAN+rVV10's least direct gap, at Γ, is allowed: its Kane energy 2|p|²/m is 1.64 eV, as a mean over polarisations (2.5 across c and 0.00 along c). That is summed over the 2 transitions within about 0.03 eV of the lowest.", "Some polarisation reaches 1 per μm at 3.71 eV, and at 4.05 eV all of them do, a spread of 0.33 eV. By axis, it is first reached at 3.71 eV across c and 4.05 eV along c.", "Up to 11 eV, the mean ε₂, smoothed by 0.1 eV, has peaks of 6.9 at 6.9 eV, 3.6 at 9.3 eV and 3.3 at 10.5 eV.", "Spin–orbit coupling, which is left out, narrows the least direct gap by 0.16 eV, and may move the onsets by as much.", "The remaining notes are on the crystal's structure and ground state.", "The crystal's relaxation moved far from the starting structure."]}, "run_times": {"this_property": ["HSE06 single point with band energies (8 atoms, 3×3×3 k-mesh, bands at 5 k-points): 15 s on 16 vCPUs (Intel Xeon).", "r²SCAN+rVV10 single point with independent-particle optics (8 atoms, 75 k-points, 87 bands, k·p interpolation between the k-points): 29 s on 4 vCPUs (Intel Xeon).", "r²SCAN+rVV10 single point with independent-particle optics (8 atoms, 75 k-points, 1 k-point for the optics, 21 empty bands): 19 s on 4 vCPUs (Intel Xeon).", "Together these used 7.2 vCPU-minutes."]}}